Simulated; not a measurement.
{"formula": "MgZnSn2As4", "space_group": "I-4", "property": "relaxed structure and formation energy", "method": {"name": "r²SCAN+rVV10", "program": "dft", "known_error": "On compounds with a large volume per atom in our tests, it missed measured formation enthalpies by 0.06 eV per atom and volumes by 1.7% on average. Its competing phases and elements may have used one too. Put on one zero, their energies agreed within 0.13 meV per atom in nine of ten, but about one magnetic run in fifty ended in another state."}, "notes": ["A learned potential took the relaxation's first steps, and DFT finished it. No distortion of lower symmetry was looked for, except any that an order of spins or orbitals brings, so the crystal may be unstable against one.", "The values with spin–orbit coupling rest on a further run, with no atom moved. All the others leave it out.", "The hull is built from a list of measured and predicted phases of these elements, in the same method. Most of those were relaxed by a learned potential and then loosely by DFT, which in a few left the potential's cell as it was.", "A label such as Sn1 counts that element's sites, in the structure's order.", "Our list of phases has no other structure of this formula, so none was compared."], "caution": "Some of these results are doubtful; see the notes after them.", "structure": {"cell": {"a": 5.942, "c": 11.848}, "sites": [["Mg", "2a", 0, 0, 0], ["Zn", "2c", 0, 0.5, 0.25], ["Sn", "2b", 0, 0, 0.5], ["Sn", "2d", 0, 0.5, 0.75], ["As", "8g", 0.2376, 0.2593, 0.1288]], "relaxed_in": "r²SCAN+rVV10", "before_relaxation": {"source": "a calculated one from the Open Quantum Materials Database", "space_group": "I-4", "cell": {"a": 6.022, "c": 12.079}, "sites": [["Mg", "2a", 0, 0, 0], ["Zn", "2c", 0, 0.5, 0.25], ["Sn", "2b", 0, 0, 0.5], ["Sn", "2d", 0, 0.5, 0.75], ["As", "8g", 0.2363, 0.2584, 0.1286]]}}, "values": {"formation_energy_eV_per_atom": -0.317, "energy_above_hull_meV_per_atom": 8, "cohesive_energy_eV_per_atom": 3.15, "band_gap_eV": 0.63, "gap_is_direct": true, "least_direct_gap_eV": 0.63, "density_g_per_cm3": 4.98, "volume_Å3_per_atom": 26.15, "magnetic_order": "none", "formation_energy_with_spin_orbit_eV_per_atom": -0.316, "band_gap_with_spin_orbit_eV": 0.55, "least_direct_gap_with_spin_orbit_eV": 0.55, "dimensions_of_bonding": 3, "is_polar": false, "nearest_neighbours_Å": {"Zn–As": 2.47, "Mg–As": 2.59, "Sn–As": 2.61}, "neighbours": {"Mg": "4 As at 2.59 Å [MgAs₄ tetrahedron]", "Zn": "4 As at 2.47 Å [ZnAs₄ tetrahedron]", "Sn1": "4 As at 2.61 Å [SnAs₄ tetrahedron]", "Sn2": "4 As at 2.62 Å [SnAs₄ tetrahedron, angles 107 to 114°]", "As": "1 Zn at 2.47 Å, 1 Mg at 2.59 Å and 2 Sn at 2.61 and 2.62 Å"}, "lowest_mixture_of_other_formulas": [{"formula": "MgSnAs2", "space_group": "I-42d", "share_of_atoms": 0.5, "formation_energy_eV_per_atom": -0.402, "structure_is_from": "the Materials Project"}, {"formula": "ZnSnAs2", "space_group": "I-42d", "share_of_atoms": 0.5, "formation_energy_eV_per_atom": -0.249, "structure_is_from": "the Materials Project"}], "energy_above_that_mixture_meV_per_atom": 8}, "notes_on_the_results": {"notes": ["With a gap as narrow as this crystal's, r²SCAN+rVV10 can put the wrong valley lowest, as it does in Ge.", "Through its 4 As, Mg shares corners with 4 Zn and 8 Sn. Through its 4 As, Zn shares corners with 4 Mg and 8 Sn. Through its 4 As, each Sn shares corners with 4 Mg, 4 Zn and 4 Sn (Sn–As–Sn 107°).", "The formation energy is relative to hcp Mg, hcp Zn, grey Sn and grey As.", "No moments survive from a start with parallel spins.", "The band gap is direct, at Γ.", "At its size, the gap in r²SCAN+rVV10 is typically 20 to 40% too narrow, by our tests, and can be under half the real one."]}, "run_times": {"relaxation_and_ground_state": ["The learned potential PET-MAD, first guess at the structure, which DFT may not use (8 atoms): 9 s on 4 vCPUs (Intel Xeon).", "r²SCAN+rVV10 single point, 3 runs (8 atoms): from 7 s (4×4×4 k-mesh, spin-polarised) to 19 s (200 k-points) on 4 vCPUs, summing to 34 s.", "r²SCAN+rVV10 single point (8 atoms, 256 k-points): 7 s on 16 vCPUs (AMD EPYC).", "r²SCAN+rVV10 relaxation (8 atoms, 5×5×5 k-mesh, 5 steps): 29 s on 4 vCPUs (Intel Xeon Platinum 8259CL).", "r²SCAN+rVV10 single point with band energies (8 atoms, 128 k-points, bands at 97 k-points): 22 s on 4 vCPUs (AMD EPYC).", "r²SCAN+rVV10 single point with band energies (8 atoms, 128 k-points, bands at 3 k-points): 5 s on 16 vCPUs (AMD EPYC).", "r²SCAN+rVV10+SOC single point with band energies (8 atoms, 75 k-points, bands at 9 k-points): 16 s on 4 vCPUs (AMD EPYC 9R45).", "Together these used 11 vCPU-minutes."]}}